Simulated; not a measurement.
{"material": "amorphous GaScO₃ on GaN", "family": "amorphous insulators on GaN and silicon carbide", "design": {"channel": "GaN", "host": "Ga", "guest": "Sc", "share": 0.5, "nitrogen": 0}, "what": "one periodic stack of amorphous GaScO₃ and GaN(0001), with two interfaces", "formula": "Ga144Sc24H18N120O81", "method": "Quenched from the melt with the learned potential PET-MAD, and partly relaxed in r²SCAN with the channel's inner planes held. The barriers use this stack's line-up, HSE06 edges for the channel, and dielectric-dependent PBE0 edges for the vibrating glass. The channel is two mirrored halves, whose backs are capped with hydrogen and face each other across a gap.", "check_against_measurements": {"summary": "Barriers for holes were compared with 18 photoemission values from three groups, mostly of simple oxides on GaN. A change of insulator within one group's values was 0.63 eV off, against 1.03 eV for predicting no change, but among the metal oxides alone it was hardly better than predicting no change. Barriers for electrons failed the same check (1.6 eV off, no better than no change), and oxynitrides, the interface's own dipole and the other properties are unchecked.", "properties": {"barrier for holes": {"bar": "missed, with an error in a change of 0.63 eV, where 0.5 was allowed and predicting no change gives 1.03", "least_change_taken_as_resolved": "0.65 eV"}}, "failed": {"barrier for electrons": "an error in a change of 1.63 eV, against a bar of 0.50 and 1.60 for predicting no change"}}, "known_limit": "Against 12 measured cases on GaN and SiC, ten of this method's conduction edges were within about 0.8 eV, as often high as low. MgO's was about 3 eV too low, and that of an oxide of Al and Ti 1.5 eV too high. So a change in the barrier for electrons between insulators was no better than predicting none.", "caveats": ["By our own rule, a cell is partly crystallised if its cations' strongest Bragg peak is over half a perfect crystal's. Glassy ones have 0.15 to 0.4 of it, and some lie between.", "The hybrid's gaps of these glasses can miss those of real films by about 2 eV either way. Silica's is 9.9 eV against a measured 8.9 (Afanas'ev and Stesmans, 2000), and MgO's barriers on GaN are 2.3 eV for holes and 0.1 for electrons, against a measured 1.2 and 2.8 (Supardan and colleagues, 2019)."], "against_photoemission": "This very pair wasn't compared. In the check's Ga₂O₃ on GaN, the insulator's conduction edge over the channel's valence edge is 0.38 eV below one group's measured value, and the barrier for holes is within 0.1 eV of one group's measured value. This design may miss by another amount.", "quench_ps": 13.8, "partly_crystallised": false, "strongest_bragg_peak_of_the_cations": 0.282, "barriers_ev": {"electrons": 0.558, "holes": 1.723}, "r2scan_gap_at_one_k_point_ev": 2.328, "largest_force_left_ev_angstrom": 0.081, "structure_from_learned_potential": {"lattice_angstrom": [[9.567, 5.524, 0.0], [-9.567, 5.524, 0.0], [0.0, 0.0, 46.291]], "sites_fractional": [["Ga", 0.0018, 0.5062, 0.6046], ["Ga", 0.172, 0.8411, 0.6049], ["Ga", 0.0014, 0.008, 0.607], ["Ga", 0.1715, 0.3437, 0.6062], ["Ga", 0.3362, 0.6706, 0.6059], ["Ga", 0.3344, 0.1716, 0.6069], ["Ga", 0.502, 0.5043, 0.6058], ["Ga", 0.6697, 0.8392, 0.6058], ["Ga", 0.5018, 0.0058, 0.6068], ["Ga", 0.6655, 0.3373, 0.6068], ["Ga", 0.8347, 0.6732, 0.6065], ["Ga", 0.8353, 0.1739, 0.6068], ["N", 0.1707, 0.6727, 0.5917], ["N", 0.3375, 0.0077, 0.5921], ["N", 0.1683, 0.1731, 0.5928], ["N", 0.3375, 0.5055, 0.5916], ["N", 0.5031, 0.8396, 0.5924], ["N", 0.4998, 0.337, 0.5922], ["N", 0.6684, 0.6717, 0.5924], ["N", 0.8351, 0.0067, 0.5925], ["N", 0.6687, 0.172, 0.5926], ["N", 0.8319, 0.5045, 0.5925], ["N", 0.002, 0.8407, 0.5928], ["N", 0.0021, 0.3381, 0.5924], ["Ga", 0.1677, 0.6675, 0.5498], ["Ga", 0.3344, 0.0015, 0.5501], ["Ga", 0.167, 0.1674, 0.5505], ["Ga", 0.3339, 0.5005, 0.5499], ["Ga", 0.5005, 0.8343, 0.5503], ["Ga", 0.4998, 0.3335, 0.5503], ["Ga", 0.6668, 0.6672, 0.5502], ["Ga", 0.8338, 0.001, 0.5503], ["Ga", 0.6669, 0.1672, 0.5505], ["Ga", 0.8325, 0.5003, 0.5503], ["Ga", 0.0, 0.8344, 0.5504], ["Ga", 0.0002, 0.3333, 0.5502], ["N", 0.0, 0.5, 0.5362], ["N", 0.1667, 0.8333, 0.5362], ["N", 0.0, 0.0, 0.5362], ["N", 0.1667, 0.3333, 0.5362], ["N", 0.3333, 0.6667, 0.5362], ["N", 0.3333, 0.1667, 0.5362], ["N", 0.5, 0.5, 0.5362], ["N", 0.6667, 0.8333, 0.5362], ["N", 0.5, 0.0, 0.5362], ["N", 0.6667, 0.3333, 0.5362], ["N", 0.8333, 0.6667, 0.5362], ["N", 0.8333, 0.1667, 0.5362], ["Ga", 0.0, 0.5, 0.4939], ["Ga", 0.1667, 0.8333, 0.4939], ["Ga", 0.0, 0.0, 0.4939], ["Ga", 0.1667, 0.3333, 0.4939], ["Ga", 0.3333, 0.6667, 0.4939], ["Ga", 0.3333, 0.1667, 0.4939], ["Ga", 0.5, 0.5, 0.4939], ["Ga", 0.6667, 0.8333, 0.4939], ["Ga", 0.5, 0.0, 0.4939], ["Ga", 0.6667, 0.3333, 0.4939], ["Ga", 0.8333, 0.6667, 0.4939], ["Ga", 0.8333, 0.1667, 0.4939], ["N", 0.1667, 0.6667, 0.4801], ["N", 0.3333, 1.0, 0.4801], ["N", 0.1667, 0.1667, 0.4801], ["N", 0.3333, 0.5, 0.4801], ["N", 0.5, 0.8333, 0.4801], ["N", 0.5, 0.3333, 0.4801], ["N", 0.6667, 0.6667, 0.4801], ["N", 0.8333, 1.0, 0.4801], ["N", 0.6667, 0.1667, 0.4801], ["N", 0.8333, 0.5, 0.4801], ["N", 0.0, 0.8333, 0.4801], ["N", 1.0, 0.3333, 0.4801], ["Ga", 0.1667, 0.6667, 0.4378], ["Ga", 0.3333, 1.0, 0.4378], ["Ga", 0.1667, 0.1667, 0.4378], ["Ga", 0.3333, 0.5, 0.4378], ["Ga", 0.5, 0.8333, 0.4378], ["Ga", 0.5, 0.3333, 0.4378], ["Ga", 0.6667, 0.6667, 0.4378], ["Ga", 0.8333, 1.0, 0.4378], ["Ga", 0.6667, 0.1667, 0.4378], ["Ga", 0.8333, 0.5, 0.4378], ["Ga", 0.0, 0.8333, 0.4378], ["Ga", 1.0, 0.3333, 0.4378], ["N", 0.0, 0.5, 0.424], ["N", 0.1667, 0.8333, 0.424], ["N", 0.0, 0.0, 0.424], ["N", 0.1667, 0.3333, 0.424], ["N", 0.3333, 0.6667, 0.424], ["N", 0.3333, 0.1667, 0.424], ["N", 0.5, 0.5, 0.424], ["N", 0.6667, 0.8333, 0.424], ["N", 0.5, 0.0, 0.424], ["N", 0.6667, 0.3333, 0.424], ["N", 0.8333, 0.6667, 0.424], ["N", 0.8333, 0.1667, 0.424], ["Ga", 0.0, 0.5, 0.3817], ["Ga", 0.1667, 0.8333, 0.3817], ["Ga", 0.0, 0.0, 0.3817], ["Ga", 0.1667, 0.3333, 0.3817], ["Ga", 0.3333, 0.6667, 0.3817], ["Ga", 0.3333, 0.1667, 0.3817], ["Ga", 0.5, 0.5, 0.3817], ["Ga", 0.6667, 0.8333, 0.3817], ["Ga", 0.5, 0.0, 0.3817], ["Ga", 0.6667, 0.3333, 0.3817], ["Ga", 0.8333, 0.6667, 0.3817], ["Ga", 0.8333, 0.1667, 0.3817], ["N", 0.1667, 0.6667, 0.3679], ["N", 0.3333, 1.0, 0.3679], ["N", 0.1667, 0.1667, 0.3679], ["N", 0.3333, 0.5, 0.3679], ["N", 0.5, 0.8333, 0.3679], ["N", 0.5, 0.3333, 0.3679], ["N", 0.6667, 0.6667, 0.3679], ["N", 0.8333, 1.0, 0.3679], ["N", 0.6667, 0.1667, 0.3679], ["N", 0.8333, 0.5, 0.3679], ["N", 0.0, 0.8333, 0.3679], ["N", 1.0, 0.3333, 0.3679], ["H", 0.3333, 1.0, 0.3458], ["H", 0.1667, 0.1667, 0.3458], ["H", 0.3333, 0.5, 0.3458], ["H", 0.5, 0.8333, 0.3458], ["H", 0.6667, 0.6667, 0.3458], ["H", 0.6667, 0.1667, 0.3458], ["H", 0.8333, 0.5, 0.3458], ["H", 0.0, 0.8333, 0.3458], ["H", 1.0, 0.3333, 0.3458], ["Ga", 0.9973, 0.4934, 0.0019], ["Ga", 0.1675, 0.8303, 0.0001], ["Ga", 0.996, 0.9941, 0.9996], ["Ga", 0.164, 0.3301, 0.999], ["Ga", 0.3349, 0.6618, 0.0001], ["Ga", 0.328, 0.1599, 0.9983], ["Ga", 0.4982, 0.4933, 0.9977], ["Ga", 0.6655, 0.8288, 0.9972], ["Ga", 0.5007, 0.0029, 0.9992], ["Ga", 0.6689, 0.3279, 0.0006], ["Ga", 0.8313, 0.6608, 0.0011], ["Ga", 0.8288, 0.1605, 0.0009], ["N", 0.1664, 0.6623, 0.0137], ["N", 0.33, 0.9975, 0.0141], ["N", 0.1631, 0.1629, 0.0126], ["N", 0.3328, 0.4934, 0.0133], ["N", 0.5003, 0.8326, 0.0121], ["N", 0.4973, 0.3266, 0.0124], ["N", 0.6622, 0.6595, 0.0131], ["N", 0.8304, 0.9931, 0.0138], ["N", 0.6654, 0.1638, 0.0153], ["N", 0.833, 0.4965, 0.0148], ["N", 0.9997, 0.8293, 0.0136], ["N", 0.0001, 0.329, 0.0144], ["Ga", 0.167, 0.6665, 0.056], ["Ga", 0.3333, 0.0002, 0.0558], ["Ga", 0.1665, 0.1662, 0.0554], ["Ga", 0.3335, 0.4988, 0.0556], ["Ga", 0.5008, 0.8339, 0.055], ["Ga", 0.4994, 0.3325, 0.0551], ["Ga", 0.6654, 0.6657, 0.0554], ["Ga", 0.8327, 0.9986, 0.0557], ["Ga", 0.6664, 0.1664, 0.0565], ["Ga", 0.8331, 0.4995, 0.0566], ["Ga", 0.0004, 0.8332, 0.0559], ["Ga", 0.0003, 0.3325, 0.0562], ["N", 0.0, 0.5, 0.0699], ["N", 0.1667, 0.8333, 0.0699], ["N", 0.0, 0.0, 0.0699], ["N", 0.1667, 0.3333, 0.0699], ["N", 0.3333, 0.6667, 0.0699], ["N", 0.3333, 0.1667, 0.0699], ["N", 0.5, 0.5, 0.0699], ["N", 0.6667, 0.8333, 0.0699], ["N", 0.5, 0.0, 0.0699], ["N", 0.6667, 0.3333, 0.0699], ["N", 0.8333, 0.6667, 0.0699], ["N", 0.8333, 0.1667, 0.0699], ["Ga", 0.0, 0.5, 0.1122], ["Ga", 0.1667, 0.8333, 0.1122], ["Ga", 0.0, 0.0, 0.1122], ["Ga", 0.1667, 0.3333, 0.1122], ["Ga", 0.3333, 0.6667, 0.1122], ["Ga", 0.3333, 0.1667, 0.1122], ["Ga", 0.5, 0.5, 0.1122], ["Ga", 0.6667, 0.8333, 0.1122], ["Ga", 0.5, 0.0, 0.1122], ["Ga", 0.6667, 0.3333, 0.1122], ["Ga", 0.8333, 0.6667, 0.1122], ["Ga", 0.8333, 0.1667, 0.1122], ["N", 0.1667, 0.6667, 0.126], ["N", 0.3333, 1.0, 0.126], ["N", 0.1667, 0.1667, 0.126], ["N", 0.3333, 0.5, 0.126], ["N", 0.5, 0.8333, 0.126], ["N", 0.5, 0.3333, 0.126], ["N", 0.6667, 0.6667, 0.126], ["N", 0.8333, 1.0, 0.126], ["N", 0.6667, 0.1667, 0.126], ["N", 0.8333, 0.5, 0.126], ["N", 0.0, 0.8333, 0.126], ["N", 1.0, 0.3333, 0.126], ["Ga", 0.1667, 0.6667, 0.1683], ["Ga", 0.3333, 1.0, 0.1683], ["Ga", 0.1667, 0.1667, 0.1683], ["Ga", 0.3333, 0.5, 0.1683], ["Ga", 0.5, 0.8333, 0.1683], ["Ga", 0.5, 0.3333, 0.1683], ["Ga", 0.6667, 0.6667, 0.1683], ["Ga", 0.8333, 1.0, 0.1683], ["Ga", 0.6667, 0.1667, 0.1683], ["Ga", 0.8333, 0.5, 0.1683], ["Ga", 0.0, 0.8333, 0.1683], ["Ga", 1.0, 0.3333, 0.1683], ["N", 0.0, 0.5, 0.1821], ["N", 0.1667, 0.8333, 0.1821], ["N", 0.0, 0.0, 0.1821], ["N", 0.1667, 0.3333, 0.1821], ["N", 0.3333, 0.6667, 0.1821], ["N", 0.3333, 0.1667, 0.1821], ["N", 0.5, 0.5, 0.1821], ["N", 0.6667, 0.8333, 0.1821], ["N", 0.5, 0.0, 0.1821], ["N", 0.6667, 0.3333, 0.1821], ["N", 0.8333, 0.6667, 0.1821], ["N", 0.8333, 0.1667, 0.1821], ["Ga", 0.0, 0.5, 0.2244], ["Ga", 0.1667, 0.8333, 0.2244], ["Ga", 0.0, 0.0, 0.2244], ["Ga", 0.1667, 0.3333, 0.2244], ["Ga", 0.3333, 0.6667, 0.2244], ["Ga", 0.3333, 0.1667, 0.2244], ["Ga", 0.5, 0.5, 0.2244], ["Ga", 0.6667, 0.8333, 0.2244], ["Ga", 0.5, 0.0, 0.2244], ["Ga", 0.6667, 0.3333, 0.2244], ["Ga", 0.8333, 0.6667, 0.2244], ["Ga", 0.8333, 0.1667, 0.2244], ["N", 0.1667, 0.6667, 0.2382], ["N", 0.3333, 1.0, 0.2382], ["N", 0.1667, 0.1667, 0.2382], ["N", 0.3333, 0.5, 0.2382], ["N", 0.5, 0.8333, 0.2382], ["N", 0.5, 0.3333, 0.2382], ["N", 0.6667, 0.6667, 0.2382], ["N", 0.8333, 1.0, 0.2382], ["N", 0.6667, 0.1667, 0.2382], ["N", 0.8333, 0.5, 0.2382], ["N", 0.0, 0.8333, 0.2382], ["N", 1.0, 0.3333, 0.2382], ["H", 0.3333, 1.0, 0.2603], ["H", 0.1667, 0.1667, 0.2603], ["H", 0.3333, 0.5, 0.2603], ["H", 0.5, 0.8333, 0.2603], ["H", 0.6667, 0.6667, 0.2603], ["H", 0.6667, 0.1667, 0.2603], ["H", 0.8333, 0.5, 0.2603], ["H", 0.0, 0.8333, 0.2603], ["H", 1.0, 0.3333, 0.2603], ["O", 0.2008, 0.524, 0.6935], ["O", 0.2184, 0.1611, 0.8553], ["O", 0.9798, 0.5577, 0.6976], ["O", 0.2904, 0.6827, 0.8436], ["Ga", 0.8319, 0.8181, 0.9452], ["O", 0.6361, 0.3146, 0.6463], ["O", 0.6734, 0.1749, 0.8853], ["O", 0.0233, 0.2336, 0.6944], ["O", 0.5095, 0.6735, 0.6895], ["O", 0.3785, 0.3936, 0.8298], ["O", 0.5707, 0.7022, 0.8386], ["Sc", 0.3543, 0.2348, 0.7259], ["Ga", 0.0052, 0.7765, 0.8953], ["O", 0.5607, 0.9108, 0.8589], ["Ga", 0.2785, 0.0798, 0.8819], ["O", 0.3363, 0.0393, 0.7467], ["Ga", 0.8496, 0.1786, 0.8888], ["Sc", 0.792, 0.4607, 0.7166], ["O", 0.2296, 0.1245, 0.7961], ["Ga", 0.5031, 0.0243, 0.8762], ["O", 0.1859, 0.2618, 0.7483], ["Ga", 0.5048, 0.3437, 0.6687], ["O", 0.9946, 0.6245, 0.9156], ["O", 0.7991, 0.3007, 0.6987], ["Ga", 0.6089, 0.3771, 0.7845], ["O", 0.112, 0.3878, 0.8591], ["O", 0.6863, 0.4584, 0.9113], ["O", 0.1375, 0.9613, 0.9063], ["O", 0.8331, 0.7669, 0.9053], ["O", 0.3909, 0.5832, 0.7857], ["O", 0.0435, 0.4527, 0.7445], ["O", 0.609, 0.019, 0.7439], ["O", 0.1886, 0.3724, 0.6461], ["O", 0.6613, 0.5237, 0.8607], ["O", 0.963, 0.1443, 0.9137], ["O", 0.4723, 0.4604, 0.9572], ["O", 0.9991, 0.0444, 0.6468], ["Ga", 0.6605, 0.6059, 0.8957], ["Sc", 0.1229, 0.1419, 0.9325], ["Sc", 0.1663, 0.6505, 0.9421], ["O", 0.9245, 0.3541, 0.9093], ["Sc", 0.2927, 0.3681, 0.7857], ["O", 0.4567, 0.345, 0.7626], ["O", 0.6731, 0.7944, 0.7489], ["Ga", 0.5709, 0.5417, 0.8298], ["O", 0.3509, 0.7565, 0.7459], ["O", 0.0064, 0.5045, 0.8056], ["O", 0.8303, 0.1788, 0.6475], ["Sc", 0.3452, 0.9907, 0.937], ["Sc", 0.5094, 0.3125, 0.9391], ["O", 0.1763, 0.8497, 0.6445], ["O", 0.5048, 0.6238, 0.9015], ["O", 0.6842, 0.36, 0.9611], ["O", 0.6651, 0.4996, 0.694], ["Sc", 0.9547, 0.3038, 0.8279], ["Sc", 0.1255, 0.6931, 0.8255], ["Ga", 0.7351, 0.159, 0.7671], ["Ga", 0.9371, 0.4961, 0.7705], ["Ga", 0.9666, 0.2915, 0.9433], ["Ga", 0.4219, 0.9427, 0.7343], ["Sc", 0.9899, 0.388, 0.6753], ["O", 0.1952, 0.8255, 0.9601], ["O", 0.9924, 0.9769, 0.9589], ["O", 0.2342, 0.5878, 0.906], ["Ga", 0.0471, 0.289, 0.7325], ["O", 0.3743, 0.8807, 0.6965], ["O", 0.3249, 0.1736, 0.6472], ["O", 0.8195, 0.168, 0.9627], ["Ga", 0.3456, 0.5214, 0.6711], ["O", 0.0014, 0.5199, 0.6437], ["O", 0.8514, 0.9121, 0.8003], ["O", 0.4981, 0.0019, 0.647], ["O", 0.4319, 0.164, 0.9061], ["Ga", 0.4263, 0.7025, 0.8188], ["Ga", 0.361, 0.1889, 0.8273], ["Ga", 0.4973, 0.7508, 0.7639], ["O", 0.4793, 0.189, 0.6948], ["O", 0.8755, 0.404, 0.8554], ["Sc", 0.4177, 0.7359, 0.8825], ["O", 0.7404, 0.3353, 0.7639], ["Sc", 0.0091, 0.0902, 0.7832], ["O", 0.1034, 0.8215, 0.6997], ["O", 0.1448, 0.32, 0.9571], ["O", 0.8414, 0.6884, 0.6468], ["O", 0.3642, 0.6711, 0.6448], ["Sc", 0.6496, 0.1705, 0.6725], ["O", 0.5374, 0.8615, 0.7971], ["O", 0.4969, 0.0469, 0.9618], ["O", 0.7818, 0.146, 0.8035], ["O", 0.3564, 0.3599, 0.6907], ["O", 0.0215, 0.9316, 0.7553], ["O", 0.1559, 0.8155, 0.7938], ["Sc", 0.0473, 0.5118, 0.8824], ["Sc", 0.3464, 0.5016, 0.9318], ["Sc", 0.6947, 0.3578, 0.8695], ["O", 0.9888, 0.4844, 0.9609], ["Sc", 0.8107, 0.7501, 0.7734], ["O", 0.3112, 0.1554, 0.9572], ["Ga", 0.1976, 0.9685, 0.7743], ["O", 0.678, 0.5663, 0.796], ["O", 0.8822, 0.1264, 0.749], ["Ga", 0.8363, 0.5094, 0.9412], ["Sc", 0.167, 0.2058, 0.6695], ["O", 0.8608, 0.908, 0.7011], ["O", 0.8761, 0.6077, 0.753], ["O", 0.0491, 0.7108, 0.8627], ["O", 0.843, 0.6637, 0.9607], ["Ga", 0.0307, 0.9265, 0.7144], ["Ga", 0.8346, 0.0165, 0.665], ["Sc", 0.6711, 0.6634, 0.6723], ["Sc", 0.1721, 0.6432, 0.7187], ["O", 0.555, 0.2873, 0.82], ["Ga", 0.2372, 0.3312, 0.8659], ["O", 0.1893, 0.0844, 0.7005], ["O", 0.6756, 0.808, 0.9584], ["Sc", 0.7108, 0.9581, 0.8272], ["O", 0.0899, 0.2769, 0.801], ["O", 0.8619, 0.1182, 0.8526], ["O", 0.2772, 0.324, 0.9049], ["O", 0.687, 0.8489, 0.6464], ["O", 0.6882, 0.9994, 0.6907], ["O", 0.5132, 0.5033, 0.6463], ["Ga", 0.7476, 0.9615, 0.7258], ["O", 0.3857, 0.8848, 0.9028], ["Sc", 0.0084, 0.6896, 0.6642], ["Sc", 0.499, 0.8335, 0.6698], ["Sc", 0.2953, 0.9926, 0.6753], ["O", 0.3768, 0.0509, 0.8521], ["O", 0.3165, 0.6275, 0.9607]]}, "structure_after_r2scan": {"lattice_angstrom": [[9.567, 5.524, 0.0], [-9.567, 5.524, 0.0], [0.0, 0.0, 46.291]], "sites_fractional": [["Ga", 0.9996, 0.5046, 0.6047], ["Ga", 0.1696, 0.8394, 0.605], ["Ga", 0.9984, 0.0063, 0.607], ["Ga", 0.1692, 0.3424, 0.6061], ["Ga", 0.3338, 0.6687, 0.606], ["Ga", 0.3317, 0.1698, 0.6069], ["Ga", 0.4995, 0.5024, 0.6057], ["Ga", 0.6672, 0.8375, 0.6059], ["Ga", 0.4994, 0.004, 0.6067], ["Ga", 0.6629, 0.3355, 0.6068], ["Ga", 0.8323, 0.6717, 0.6066], ["Ga", 0.8326, 0.1723, 0.6069], ["N", 0.1685, 0.6712, 0.5919], ["N", 0.3351, 0.0061, 0.5922], ["N", 0.1658, 0.1716, 0.593], ["N", 0.3353, 0.5041, 0.5916], ["N", 0.5008, 0.8378, 0.5925], ["N", 0.4975, 0.3353, 0.5923], ["N", 0.6663, 0.6703, 0.5925], ["N", 0.8326, 0.0053, 0.5926], ["N", 0.6664, 0.1706, 0.5927], ["N", 0.8297, 0.5031, 0.5926], ["N", 0.9999, 0.8394, 0.5929], ["N", 0.9998, 0.3366, 0.5925], ["Ga", 0.1674, 0.6674, 0.5499], ["Ga", 0.3341, 0.0013, 0.5501], ["Ga", 0.1667, 0.1673, 0.5505], ["Ga", 0.3337, 0.5004, 0.5498], ["Ga", 0.5002, 0.8341, 0.5503], ["Ga", 0.4996, 0.3333, 0.5502], ["Ga", 0.6667, 0.6671, 0.5502], ["Ga", 0.8334, 0.0009, 0.5503], ["Ga", 0.6667, 0.1671, 0.5505], ["Ga", 0.8322, 0.5002, 0.5503], ["Ga", 0.9997, 0.8343, 0.5504], ["Ga", 0.9999, 0.3332, 0.5502], ["N", 0.0, 0.5, 0.5362], ["N", 0.1667, 0.8333, 0.5362], ["N", 0.0, 0.0, 0.5362], ["N", 0.1667, 0.3333, 0.5362], ["N", 0.3333, 0.6667, 0.5362], ["N", 0.3333, 0.1667, 0.5362], ["N", 0.5, 0.5, 0.5362], ["N", 0.6667, 0.8333, 0.5362], ["N", 0.5, 0.0, 0.5362], ["N", 0.6667, 0.3333, 0.5362], ["N", 0.8333, 0.6667, 0.5362], ["N", 0.8333, 0.1667, 0.5362], ["Ga", 0.0, 0.5, 0.4939], ["Ga", 0.1667, 0.8333, 0.4939], ["Ga", 0.0, 0.0, 0.4939], ["Ga", 0.1667, 0.3333, 0.4939], ["Ga", 0.3333, 0.6667, 0.4939], ["Ga", 0.3333, 0.1667, 0.4939], ["Ga", 0.5, 0.5, 0.4939], ["Ga", 0.6667, 0.8333, 0.4939], ["Ga", 0.5, 0.0, 0.4939], ["Ga", 0.6667, 0.3333, 0.4939], ["Ga", 0.8333, 0.6667, 0.4939], ["Ga", 0.8333, 0.1667, 0.4939], ["N", 0.1667, 0.6667, 0.4801], ["N", 0.3333, 1.0, 0.4801], ["N", 0.1667, 0.1667, 0.4801], ["N", 0.3333, 0.5, 0.4801], ["N", 0.5, 0.8333, 0.4801], ["N", 0.5, 0.3333, 0.4801], ["N", 0.6667, 0.6667, 0.4801], ["N", 0.8333, 1.0, 0.4801], ["N", 0.6667, 0.1667, 0.4801], ["N", 0.8333, 0.5, 0.4801], ["N", 0.0, 0.8333, 0.4801], ["N", 1.0, 0.3333, 0.4801], ["Ga", 0.1667, 0.6667, 0.4378], ["Ga", 0.3333, 1.0, 0.4378], ["Ga", 0.1667, 0.1667, 0.4378], ["Ga", 0.3333, 0.5, 0.4378], ["Ga", 0.5, 0.8333, 0.4378], ["Ga", 0.5, 0.3333, 0.4378], ["Ga", 0.6667, 0.6667, 0.4378], ["Ga", 0.8333, 1.0, 0.4378], ["Ga", 0.6667, 0.1667, 0.4378], ["Ga", 0.8333, 0.5, 0.4378], ["Ga", 0.0, 0.8333, 0.4378], ["Ga", 1.0, 0.3333, 0.4378], ["N", 0.0, 0.5, 0.424], ["N", 0.1667, 0.8333, 0.424], ["N", 0.0, 0.0, 0.424], ["N", 0.1667, 0.3333, 0.424], ["N", 0.3333, 0.6667, 0.424], ["N", 0.3333, 0.1667, 0.424], ["N", 0.5, 0.5, 0.424], ["N", 0.6667, 0.8333, 0.424], ["N", 0.5, 0.0, 0.424], ["N", 0.6667, 0.3333, 0.424], ["N", 0.8333, 0.6667, 0.424], ["N", 0.8333, 0.1667, 0.424], ["Ga", 0.0, 0.5, 0.3817], ["Ga", 0.1667, 0.8333, 0.3817], ["Ga", 0.0, 0.0, 0.3817], ["Ga", 0.1667, 0.3333, 0.3817], ["Ga", 0.3333, 0.6667, 0.3817], ["Ga", 0.3333, 0.1667, 0.3817], ["Ga", 0.5, 0.5, 0.3817], ["Ga", 0.6667, 0.8333, 0.3817], ["Ga", 0.5, 0.0, 0.3817], ["Ga", 0.6667, 0.3333, 0.3817], ["Ga", 0.8333, 0.6667, 0.3817], ["Ga", 0.8333, 0.1667, 0.3817], ["N", 0.1667, 0.6667, 0.3679], ["N", 0.3333, 1.0, 0.3679], ["N", 0.1667, 0.1667, 0.3679], ["N", 0.3333, 0.5, 0.3679], ["N", 0.5, 0.8333, 0.3679], ["N", 0.5, 0.3333, 0.3679], ["N", 0.6667, 0.6667, 0.3679], ["N", 0.8333, 1.0, 0.3679], ["N", 0.6667, 0.1667, 0.3679], ["N", 0.8333, 0.5, 0.3679], ["N", 0.0, 0.8333, 0.3679], ["N", 1.0, 0.3333, 0.3679], ["H", 0.3333, 1.0, 0.3458], ["H", 0.1667, 0.1667, 0.3458], ["H", 0.3333, 0.5, 0.3458], ["H", 0.5, 0.8333, 0.3458], ["H", 0.6667, 0.6667, 0.3458], ["H", 0.6667, 0.1667, 0.3458], ["H", 0.8333, 0.5, 0.3458], ["H", 0.0, 0.8333, 0.3458], ["H", 1.0, 0.3333, 0.3458], ["Ga", 0.0001, 0.494, 0.0019], ["Ga", 0.1698, 0.8291, 0.0003], ["Ga", 0.9977, 0.994, 0.9998], ["Ga", 0.1654, 0.3298, 0.9991], ["Ga", 0.3368, 0.6612, 0.9999], ["Ga", 0.3273, 0.1583, 0.9984], ["Ga", 0.4996, 0.4915, 0.9977], ["Ga", 0.6676, 0.8294, 0.9974], ["Ga", 0.5028, 0.009, 0.9985], ["Ga", 0.6732, 0.3302, 0.0018], ["Ga", 0.8337, 0.6618, 0.0014], ["Ga", 0.8312, 0.1608, 0.0011], ["N", 0.169, 0.6619, 0.0138], ["N", 0.3312, 0.9973, 0.0141], ["N", 0.1642, 0.163, 0.0128], ["N", 0.3349, 0.4931, 0.0133], ["N", 0.5016, 0.8356, 0.0112], ["N", 0.4986, 0.325, 0.0125], ["N", 0.6636, 0.6592, 0.013], ["N", 0.8324, 0.9933, 0.0139], ["N", 0.6681, 0.1643, 0.0154], ["N", 0.8372, 0.4989, 0.0152], ["N", 0.0025, 0.8299, 0.0136], ["N", 0.0021, 0.3294, 0.0144], ["Ga", 0.1673, 0.6664, 0.056], ["Ga", 0.3334, 0.0002, 0.0558], ["Ga", 0.1664, 0.1663, 0.0555], ["Ga", 0.3336, 0.4987, 0.0556], ["Ga", 0.5009, 0.8346, 0.0547], ["Ga", 0.4992, 0.3322, 0.0553], ["Ga", 0.6655, 0.6656, 0.0554], ["Ga", 0.8329, 0.9987, 0.0558], ["Ga", 0.6665, 0.166, 0.0566], ["Ga", 0.8339, 0.5001, 0.0568], ["Ga", 0.0008, 0.8333, 0.0559], ["Ga", 0.0005, 0.3326, 0.0563], ["N", 0.0, 0.5, 0.0699], ["N", 0.1667, 0.8333, 0.0699], ["N", 0.0, 0.0, 0.0699], ["N", 0.1667, 0.3333, 0.0699], ["N", 0.3333, 0.6667, 0.0699], ["N", 0.3333, 0.1667, 0.0699], ["N", 0.5, 0.5, 0.0699], ["N", 0.6667, 0.8333, 0.0699], ["N", 0.5, 0.0, 0.0699], ["N", 0.6667, 0.3333, 0.0699], ["N", 0.8333, 0.6667, 0.0699], ["N", 0.8333, 0.1667, 0.0699], ["Ga", 0.0, 0.5, 0.1122], ["Ga", 0.1667, 0.8333, 0.1122], ["Ga", 0.0, 0.0, 0.1122], ["Ga", 0.1667, 0.3333, 0.1122], ["Ga", 0.3333, 0.6667, 0.1122], ["Ga", 0.3333, 0.1667, 0.1122], ["Ga", 0.5, 0.5, 0.1122], ["Ga", 0.6667, 0.8333, 0.1122], ["Ga", 0.5, 0.0, 0.1122], ["Ga", 0.6667, 0.3333, 0.1122], ["Ga", 0.8333, 0.6667, 0.1122], ["Ga", 0.8333, 0.1667, 0.1122], ["N", 0.1667, 0.6667, 0.126], ["N", 0.3333, 1.0, 0.126], ["N", 0.1667, 0.1667, 0.126], ["N", 0.3333, 0.5, 0.126], ["N", 0.5, 0.8333, 0.126], ["N", 0.5, 0.3333, 0.126], ["N", 0.6667, 0.6667, 0.126], ["N", 0.8333, 1.0, 0.126], ["N", 0.6667, 0.1667, 0.126], ["N", 0.8333, 0.5, 0.126], ["N", 0.0, 0.8333, 0.126], ["N", 1.0, 0.3333, 0.126], ["Ga", 0.1667, 0.6667, 0.1683], ["Ga", 0.3333, 1.0, 0.1683], ["Ga", 0.1667, 0.1667, 0.1683], ["Ga", 0.3333, 0.5, 0.1683], ["Ga", 0.5, 0.8333, 0.1683], ["Ga", 0.5, 0.3333, 0.1683], ["Ga", 0.6667, 0.6667, 0.1683], ["Ga", 0.8333, 1.0, 0.1683], ["Ga", 0.6667, 0.1667, 0.1683], ["Ga", 0.8333, 0.5, 0.1683], ["Ga", 0.0, 0.8333, 0.1683], ["Ga", 1.0, 0.3333, 0.1683], ["N", 0.0, 0.5, 0.1821], ["N", 0.1667, 0.8333, 0.1821], ["N", 0.0, 0.0, 0.1821], ["N", 0.1667, 0.3333, 0.1821], ["N", 0.3333, 0.6667, 0.1821], ["N", 0.3333, 0.1667, 0.1821], ["N", 0.5, 0.5, 0.1821], ["N", 0.6667, 0.8333, 0.1821], ["N", 0.5, 0.0, 0.1821], ["N", 0.6667, 0.3333, 0.1821], ["N", 0.8333, 0.6667, 0.1821], ["N", 0.8333, 0.1667, 0.1821], ["Ga", 0.0, 0.5, 0.2244], ["Ga", 0.1667, 0.8333, 0.2244], ["Ga", 0.0, 0.0, 0.2244], ["Ga", 0.1667, 0.3333, 0.2244], ["Ga", 0.3333, 0.6667, 0.2244], ["Ga", 0.3333, 0.1667, 0.2244], ["Ga", 0.5, 0.5, 0.2244], ["Ga", 0.6667, 0.8333, 0.2244], ["Ga", 0.5, 0.0, 0.2244], ["Ga", 0.6667, 0.3333, 0.2244], ["Ga", 0.8333, 0.6667, 0.2244], ["Ga", 0.8333, 0.1667, 0.2244], ["N", 0.1667, 0.6667, 0.2382], ["N", 0.3333, 1.0, 0.2382], ["N", 0.1667, 0.1667, 0.2382], ["N", 0.3333, 0.5, 0.2382], ["N", 0.5, 0.8333, 0.2382], ["N", 0.5, 0.3333, 0.2382], ["N", 0.6667, 0.6667, 0.2382], ["N", 0.8333, 1.0, 0.2382], ["N", 0.6667, 0.1667, 0.2382], ["N", 0.8333, 0.5, 0.2382], ["N", 0.0, 0.8333, 0.2382], ["N", 1.0, 0.3333, 0.2382], ["H", 0.3333, 1.0, 0.2603], ["H", 0.1667, 0.1667, 0.2603], ["H", 0.3333, 0.5, 0.2603], ["H", 0.5, 0.8333, 0.2603], ["H", 0.6667, 0.6667, 0.2603], ["H", 0.6667, 0.1667, 0.2603], ["H", 0.8333, 0.5, 0.2603], ["H", 0.0, 0.8333, 0.2603], ["H", 1.0, 0.3333, 0.2603], ["O", 0.1929, 0.516, 0.694], ["O", 0.2089, 0.1445, 0.8555], ["O", 0.9723, 0.5522, 0.698], ["O", 0.2745, 0.6786, 0.8434], ["Ga", 0.8348, 0.8177, 0.9451], ["O", 0.6303, 0.3106, 0.6463], ["O", 0.6735, 0.1642, 0.8864], ["O", 0.0136, 0.2264, 0.6943], ["O", 0.5029, 0.6692, 0.6897], ["O", 0.3622, 0.3706, 0.8289], ["O", 0.5139, 0.6531, 0.8447], ["Sc", 0.3453, 0.2296, 0.7252], ["Ga", 0.0083, 0.7754, 0.8955], ["O", 0.5606, 0.9016, 0.8585], ["Ga", 0.2828, 0.0783, 0.8822], ["O", 0.3269, 0.0329, 0.7461], ["Ga", 0.8513, 0.1725, 0.8891], ["Sc", 0.7829, 0.4548, 0.7166], ["O", 0.2138, 0.1099, 0.7956], ["Ga", 0.5026, 0.0137, 0.8763], ["O", 0.1737, 0.2514, 0.7479], ["Ga", 0.4977, 0.3395, 0.6684], ["O", 0.0016, 0.624, 0.9153], ["O", 0.791, 0.2954, 0.6989], ["Ga", 0.597, 0.3726, 0.7834], ["O", 0.1096, 0.3814, 0.8581], ["O", 0.6944, 0.4552, 0.913], ["O", 0.1448, 0.9579, 0.9074], ["O", 0.8344, 0.7615, 0.9055], ["O", 0.376, 0.5715, 0.7854], ["O", 0.0318, 0.4438, 0.7446], ["O", 0.5978, 0.0084, 0.745], ["O", 0.1831, 0.3688, 0.6461], ["O", 0.6476, 0.5047, 0.8621], ["O", 0.9612, 0.1366, 0.914], ["O", 0.4726, 0.4482, 0.9577], ["O", 0.9927, 0.0405, 0.6469], ["Ga", 0.6611, 0.5966, 0.897], ["Sc", 0.1269, 0.1383, 0.9328], ["Sc", 0.1749, 0.6492, 0.9411], ["O", 0.9293, 0.3512, 0.9088], ["Sc", 0.2816, 0.3578, 0.7851], ["O", 0.4463, 0.342, 0.7613], ["O", 0.6635, 0.7865, 0.7491], ["Ga", 0.5515, 0.5188, 0.8317], ["O", 0.3414, 0.75, 0.7463], ["O", 0.994, 0.4963, 0.8055], ["O", 0.825, 0.1758, 0.6477], ["Sc", 0.3439, 0.986, 0.9364], ["Sc", 0.5147, 0.2951, 0.9425], ["O", 0.1708, 0.8459, 0.6448], ["O", 0.5105, 0.619, 0.9042], ["O", 0.6973, 0.3661, 0.9627], ["O", 0.6569, 0.4944, 0.6938], ["Sc", 0.9492, 0.3013, 0.8276], ["Sc", 0.1129, 0.6883, 0.8249], ["Ga", 0.7271, 0.1548, 0.7664], ["Ga", 0.9254, 0.4891, 0.7705], ["Ga", 0.9686, 0.2862, 0.9428], ["Ga", 0.4127, 0.9357, 0.7343], ["Sc", 0.9817, 0.3828, 0.6753], ["O", 0.2058, 0.8229, 0.9607], ["O", 0.9943, 0.9761, 0.9592], ["O", 0.239, 0.5805, 0.9053], ["Ga", 0.0356, 0.2799, 0.7323], ["O", 0.3704, 0.8792, 0.6964], ["O", 0.3201, 0.1706, 0.6473], ["O", 0.8216, 0.1672, 0.9628], ["Ga", 0.3391, 0.5173, 0.6711], ["O", 0.9966, 0.5164, 0.6439], ["O", 0.8401, 0.9055, 0.8006], ["O", 0.4934, 0.9978, 0.6469], ["O", 0.4359, 0.164, 0.9066], ["Ga", 0.407, 0.6847, 0.819], ["Ga", 0.3491, 0.1745, 0.8263], ["Ga", 0.4869, 0.7408, 0.7642], ["O", 0.472, 0.1852, 0.6947], ["O", 0.8755, 0.4023, 0.8565], ["Sc", 0.4222, 0.7206, 0.8813], ["O", 0.73, 0.3293, 0.7632], ["Sc", 0.0015, 0.0812, 0.7829], ["O", 0.0967, 0.8167, 0.7], ["O", 0.1459, 0.3159, 0.9572], ["O", 0.8363, 0.6849, 0.647], ["O", 0.3573, 0.667, 0.645], ["Sc", 0.6413, 0.1658, 0.6725], ["O", 0.5333, 0.8421, 0.7987], ["O", 0.4992, 0.0774, 0.9621], ["O", 0.7722, 0.1449, 0.8032], ["O", 0.3489, 0.3553, 0.6905], ["O", 0.0087, 0.9228, 0.7548], ["O", 0.1405, 0.8025, 0.7918], ["Sc", 0.0534, 0.5098, 0.8816], ["Sc", 0.3475, 0.4915, 0.9321], ["Sc", 0.7, 0.353, 0.8742], ["O", 0.9967, 0.4869, 0.9609], ["Sc", 0.7969, 0.7418, 0.7739], ["O", 0.3038, 0.1505, 0.9574], ["Ga", 0.185, 0.9579, 0.7729], ["O", 0.6607, 0.5599, 0.7973], ["O", 0.8713, 0.1183, 0.749], ["Ga", 0.8462, 0.5125, 0.9422], ["Sc", 0.1598, 0.2013, 0.6691], ["O", 0.8516, 0.902, 0.701], ["O", 0.8612, 0.5995, 0.7537], ["O", 0.0433, 0.7115, 0.862], ["O", 0.851, 0.6668, 0.9611], ["Ga", 0.0212, 0.9204, 0.714], ["Ga", 0.8283, 0.0131, 0.6653], ["Sc", 0.6643, 0.6589, 0.672], ["Sc", 0.1613, 0.6315, 0.7195], ["O", 0.5384, 0.2724, 0.8169], ["Ga", 0.2274, 0.3162, 0.865], ["O", 0.1798, 0.0787, 0.7003], ["O", 0.6803, 0.8098, 0.9587], ["Sc", 0.7092, 0.9643, 0.8263], ["O", 0.0791, 0.267, 0.8005], ["O", 0.8599, 0.117, 0.8523], ["O", 0.2708, 0.315, 0.9039], ["O", 0.6808, 0.8453, 0.6465], ["O", 0.6806, 0.9951, 0.6909], ["O", 0.5072, 0.4998, 0.6462], ["Ga", 0.7373, 0.9532, 0.7259], ["O", 0.3885, 0.878, 0.9036], ["Sc", 0.003, 0.6853, 0.6643], ["Sc", 0.4929, 0.8297, 0.6697], ["Sc", 0.2882, 0.9881, 0.6754], ["O", 0.3789, 0.0465, 0.8527], ["O", 0.3182, 0.6202, 0.9607]]}, "definitions": "The barrier for holes is the channel's valence edge less the insulator's, and that for electrons is the insulator's conduction edge less the channel's. By our own rule, the glass's valence edge passes over one filled level for every 20 anions, which in oxides usually puts it 0.2 to 0.7 eV under the highest, and with nitrogen can put it further. Its conduction edge passes over up to as many empty levels that are spread over fewer than ten atoms.", "run_times": ["r²SCAN and HSE06 on the channel's crystal (4 atoms): 11 s on 16 vCPUs (Intel Xeon).", "melt, quench and vibrations of the glass with PET-MAD, 6 runs (115 atoms): 1,742 to 2,979 s each on 4 vCPUs (AMD EPYC, Intel Xeon).", "r²SCAN relaxation of the glass in the DFT code, 6 runs (115 atoms): 110 to 466 s each on 16 vCPUs (AMD EPYC, Intel Xeon).", "levels of the glass in the DFT code, once with HSE06 and twice with dielectric-dependent PBE0, 6 runs (115 atoms): 327 to 579 s each on 16 vCPUs (AMD EPYC).", "melt and quench of the insulator on the channel with PET-MAD, 10 runs (297 atoms): 629 to 1,609 s each on 16 vCPUs (AMD EPYC, Intel Xeon).", "r²SCAN relaxation of the stack in the DFT code, 10 runs (387 atoms): 337 to 1,281 s each on 16 vCPUs (Intel Xeon)."]}